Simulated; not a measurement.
{"formula": "Ba3(AsO4)2", "space_group": "R-3m", "property": "large polarons", "method": {"name": "r²SCAN, by Fröhlich's model and Feynman's solution of it, from the band masses, the Born charges and the vibrations at Γ", "program": "dft", "known_error": "In our tests on six simple semiconductors and halides, the electrons' coupling lay within 20% of the value that follows from measurements in five (listed by Devreese, arXiv:cond-mat/0004497) and was half of it in CuCl (whose measured phonon we took from memory), and holes, edges of d or f bands and compounds of Pb, Bi or Po weren't tested."}, "notes": ["Spin–orbit coupling is left out. Where the edge is made of the p, d or f levels of As, it can change a mass severalfold, and the other values change with the mass.", "Masses are in electron masses, at the polar phonons' energy from each band edge, and α is the Fröhlich coupling. The model leaves out short-range forces, which can trap a carrier whatever its α.", "Here k is in the reciprocal vectors of the cell that is given.", "The remaining notes are on the crystal's structure and ground state.", "The gap in r²SCAN is typically 20 to 30% too narrow, by our tests."], "values": {"electron_frohlich_coupling": 3.4, "electron_polaron_binding_meV": 127, "electron_polaron_mass_m_e": 0.9, "hole_frohlich_coupling": 8.99, "hole_polaron_binding_meV": null, "hole_polaron_mass_m_e": null, "mean_longitudinal_polar_phonon_meV": 36}, "structure": {"cell": {"a": 5.783, "c": 21.291}, "sites": [["Ba", "3a", 0, 0, 0], ["Ba", "6c", 0, 0, 0.2061], ["As", "6c", 0, 0, 0.4071], ["O", "6c", 0, 0, 0.3279], ["O", "18h", 0.1595, 0.8405, 0.5659]], "relaxed_in": "r²SCAN", "starting_structure": "a measured one from the Crystallography Open Database"}, "ground_state": {"method": "r²SCAN", "program": "dft", "energy_above_hull_meV_per_atom": 0, "magnetic_order": "none"}, "notes_on_the_results": {"notes": ["ε∞ is 3.29 and ε₀ is 18.5, and 1/ε∞ − 1/ε₀, as a mean over directions, is 0.247. The longitudinal polar modes that screen most lie between 16 and 107 meV. One mean stands for them only roughly.", "Electrons, at Γ: the conductivity mass is 0.43, and α uses ⟨√m⟩² = 0.43. Summed over the polar modes, α is 3.40, and with a mean phonon of 36 meV the length √(ħ/2mω) is 15.7 Å. The polaron is bound by 127 meV, and its mass is 0.90.", "Holes, at the zone-boundary point k = (0, 0, 1.5): the conductivity mass is 2.8, and α uses ⟨√m⟩² = 2.9, over 2 bands. Summed over the polar modes, α is 8.99, and with a mean phonon of 35 meV the length √(ħ/2mω) is 6.0 Å. The polaron is bound by 407 meV, and its mass is 370. With the band's anisotropy, the coupling is taken to add to the polaron's mass as α = 10.32 would in a round band. The bands' mixing, which is left out, would make the polaron heavier. By direction and band, the masses run from about 1.3 to 7.3 or more, so one mass stands for them only roughly. The polaron's binding and mass count as no value, since so strongly coupled a carrier may well trap itself and hop, which a large polaron's model doesn't describe."]}, "run_times": {"this_property": ["r²SCAN DFPT Γ-point phonons, permittivity and Born charges with their ground state (13 atoms, 4×4×4 k-mesh, 4×4×4 k-mesh for the density and further k-points of its own for the field's response): 24 s on 16 vCPUs (AMD EPYC).", "r²SCAN single point with band energies, 2 runs (13 atoms, 4×4×4 k-mesh, bands at 56 k-points): 12 s each on 4 vCPUs (AMD EPYC).", "Together these used 8.0 vCPU-minutes."]}}